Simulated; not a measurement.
{"formula": "CaPd3Te", "space_group": "P2_1/m", "property": "band gap", "method": {"name": "HSE06, without phonons or spin–orbit coupling, but for the values that name the coupling", "program": "dft", "known_error": "In our tests HSE06 closed several narrow gaps, of up to 0.3 eV, and an optical one of 0.75 eV. A zero can also be false where the real crystal has a lower symmetry."}, "notes": ["The calculation keeps the crystal's symmetry, so it could miss a gap that needs orbitals or charges to order, or atoms to pair."], "structure": {"cell": {"a": 5.156, "b": 5.841, "c": 6.598, "beta": 96.88}, "sites": [["Ca", "2e", 0.1563, 0.25, 0.1715], ["Pd", "2e", 0.6234, 0.25, 0.9771], ["Pd", "4f", 0.3338, 0.005, 0.6686], ["Te", "2e", 0.8532, 0.25, 0.6455]], "relaxed_in": "r²SCAN", "starting_structure": "a calculated one from the Alexandria database"}, "values": {"band_gap_eV": 0.0, "band_gap_with_spin_orbit_eV": 0.0}, "ground_state": {"method": "r²SCAN", "program": "dft", "energy_above_hull_meV_per_atom": 163, "band_gap_eV": 0.0, "band_gap_with_spin_orbit_eV": 0.0, "magnetic_order": "none"}, "notes_on_the_results": {"notes": ["When HSE06 is made self-consistent with spin–orbit coupling, there is still no gap."]}, "run_times": {"this_property": ["HSE06 single point with band energies (10 atoms, 90 k-points, bands at 15 k-points): 71 s on 16 vCPUs (Intel Xeon).", "HSE06 single point (10 atoms, 90 k-points): 40 s on 16 vCPUs (Intel Xeon).", "r²SCAN+SOC single point with band energies (10 atoms, 150 k-points, with a search for the band edges over many further k-points): 41 s on 16 vCPUs (AMD EPYC).", "HSE06+SOC single point with band energies (10 atoms, 90 k-points, bands at 4 k-points): 4.7 min on 32 vCPUs (Intel Xeon).", "Together these used 3.2 vCPU-hours."]}}